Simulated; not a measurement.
{"material": "amorphous SiO₂/largely crystalline HfO₂ with an oxide layer of U", "family": "dipole layers between amorphous silica and largely crystalline hafnia", "design": {"dopant": "U", "codopant": null, "share": 50}, "added_cations_1e14_per_cm2": {"U": 7.26}, "method": "Learned potentials made this structure. NEP89 quenched the two films, and PET-MAD relaxed them, and then, with every mass set to 25 u, melted the middle of the stack at 5000 K, held it at 3200 K for 4.5 ps, cooled it to 1400 K in 9 ps and then to 100 K, and relaxed it. r²SCAN at 500 eV (PAW, Γ point, dipole correction) then relaxed it for up to 12 steps, towards 0.12 eV/Å. Atoms tagged 0 stayed where the potentials put them, and those tagged 2 moved as one body. The undoped stacks' and crystalline oxides' values were calculated beforehand in the DFT code, with the same PAW files. A threshold shift is the vacuum step of a blank, which is the same stack with a layer of HfO₂, less this stack's.", "check_against_measurements": "This method missed its check: for six elements, differences between mean shifts were 0.32 V off, where 0.25 was allowed and predicting no change gives 0.44. That supports a large change's direction, and not its size. The other quantities are unchecked. No measured shift was compared for U.", "limits": "There is no silicon channel, gate metal or fixed charge, and the layer was put at the interface by hand. The potentials have no explicit long-range electrostatics. PET-MAD's energies favour large dipoles more than r²SCAN's do, so it probably exaggerates differences between layers. The slab's free faces can set its gap. The melt's height is fixed by an assumed volume for each oxide, which the added thickness mostly repeats.", "note": "This is one small glass. Its step scatters from glass to glass by 0.6 to 1.2 V, depending on the layer, so only the mean of many is a prediction. A state's shares are as the DFT code divides it among the atoms, and another division would give other shares.", "zero_of_the_shifts": "The blank only adds HfO₂ to HfO₂, which should shift nothing, yet its vacuum step lies 0.26 ± 0.05 V from that of the stack with no layer, for an unknown cause. So the zero of these shifts is unsure by about that much, and those from the blank were mostly more negative than the measured ones.", "threshold_shift_of_all_cells_V": {"mean": -0.264, "standard_error": 0.067, "cells": 119, "mean_from_the_stack_with_no_layer": -0.005}, "r2SCAN": {"vacuum_step_hafnia_less_silica_eV": -1.571, "slab_gap_eV": 1.145, "highest_filled_state_shares": {"O": 0.95, "Si": 0.0, "Hf": 0.04, "U": 0.01}, "lowest_empty_state_shares": {"O": 0.08, "Si": 0.0, "Hf": 0.0, "U": 0.91}, "threshold_shift_V": -0.206, "largest_force_left_eV_per_angstrom": 0.119, "dopants": {"U": {"effective_coordination_number": 4.53, "oxygen_bond_angstrom": 2.018, "share_of_its_oxygens_on_Si": 0.25, "share_of_its_oxygens_on_Hf": 0.53}}, "Si_O_Si_bridges": 39, "oxygens_on_one_Si": 18, "O_O_bonds": 0}, "structure_from_the_learned_potentials": {"cell_angstrom": [10.5, 10.5, 31.0], "elements": "O O Si O Si Si Si O O O O Si O O O O O O O Si O Si O Si O Si Si O O Si O Si O O O O O Si O O Si O Si Si O O Si O O O O Si Si O O O Si O Si O O O O O O O O Si O Si Si O O O O O Hf O O Hf Hf Hf O O Hf O O O O O Hf O O Hf Hf Hf Hf O O O O O Hf O Hf O O O Hf O O O O O O O Hf Hf Hf Hf Hf O Hf Hf O O O O O O Hf O O Hf O O O Hf O O Hf O O O O O O O O U O O O O U O O O O O U U O U O O O U O O O U O U O O", "tags": "10101110010010010110101010010010010000111011101000000100111001110110001011212111111121122221121212111121122121122222111111212111111121111221111111111111111111111111111111111111", "positions_angstrom": [[3.591, 1.266, 9.969], [4.858, 1.587, 7.627], [5.139, 7.074, 9.499], [4.294, 5.002, 6.706], [0.039, 2.879, 18.569], [3.496, 0.624, 11.462], [1.605, 7.512, 13.693], [9.667, 4.363, 6.11], [8.791, 8.791, 8.253], [6.235, 5.006, 13.826], [9.619, 6.216, 7.773], [8.195, 3.984, 6.731], [4.417, 6.364, 10.737], [8.882, 0.385, 5.159], [7.023, 5.058, 6.375], [10.352, 3.579, 10.01], [2.601, 3.229, 5.894], [7.01, 0.146, 11.04], [7.871, 2.595, 10.56], [2.325, 1.642, 5.995], [10.446, 5.363, 11.859], [7.65, 1.052, 6.005], [4.551, 9.902, 11.615], [9.894, 7.629, 8.51], [1.415, 7.955, 17.264], [5.708, 5.776, 6.962], [1.197, 8.036, 6.234], [8.42, 6.959, 12.344], [0.794, 8.129, 7.831], [0.125, 5.529, 6.68], [6.025, 8.264, 10.207], [8.999, 10.402, 8.259], [2.305, 1.253, 7.598], [1.725, 9.975, 19.291], [0.942, 1.291, 5.252], [7.701, 0.554, 7.557], [5.988, 5.991, 8.55], [3.509, 1.893, 8.505], [9.341, 1.28, 12.158], [9.047, 0.893, 15.009], [3.105, 5.912, 11.511], [0.524, 9.231, 5.381], [6.102, 9.355, 11.491], [5.16, 0.685, 16.028], [2.081, 5.171, 10.488], [8.339, 3.732, 8.328], [0.864, 4.263, 11.082], [3.242, 3.494, 8.514], [4.696, 9.592, 7.071], [5.389, 7.23, 6.301], [7.774, 2.646, 5.952], [4.857, 0.524, 6.37], [4.173, 8.086, 6.978], [8.293, 5.219, 10.438], [3.883, 7.493, 8.472], [3.593, 0.827, 5.386], [8.719, 3.773, 9.864], [8.165, 3.523, 15.61], [9.278, 6.263, 11.181], [1.544, 5.079, 7.34], [6.196, 0.616, 5.471], [1.572, 1.595, 14.204], [3.993, 1.833, 12.5], [9.918, 7.317, 10.107], [0.556, 6.672, 5.613], [9.236, 0.458, 9.733], [9.881, 3.44, 13.68], [10.387, 0.167, 5.739], [2.803, 8.039, 6.118], [2.924, 4.26, 7.109], [8.317, 1.079, 10.921], [10.269, 0.291, 7.349], [4.93, 2.646, 22.589], [8.394, 0.979, 23.042], [5.984, 4.443, 24.018], [6.893, 7.603, 15.531], [1.709, 6.189, 24.994], [3.836, 7.726, 21.082], [0.172, 6.89, 13.993], [0.667, 6.098, 21.843], [0.789, 6.182, 18.442], [5.891, 8.173, 17.216], [5.541, 4.922, 20.079], [8.425, 8.007, 23.041], [9.394, 0.941, 24.772], [1.845, 4.516, 14.626], [2.812, 5.557, 18.048], [5.982, 0.943, 24.025], [8.18, 2.69, 25.119], [3.039, 7.941, 24.956], [6.872, 6.195, 23.399], [10.171, 2.62, 17.015], [9.71, 9.85, 20.263], [1.709, 9.687, 24.998], [3.992, 7.907, 23.149], [6.873, 2.692, 23.4], [1.762, 2.841, 21.194], [8.178, 6.185, 25.115], [9.319, 6.202, 20.893], [2.326, 7.103, 12.297], [5.019, 7.323, 18.915], [9.144, 0.014, 17.748], [9.396, 4.441, 24.759], [4.825, 10.184, 19.435], [3.849, 5.979, 19.89], [3.035, 0.939, 24.945], [10.458, 2.683, 24.056], [4.448, 2.431, 19.518], [6.872, 9.693, 23.403], [8.263, 4.5, 23.092], [0.464, 4.142, 21.787], [8.178, 9.687, 25.125], [10.457, 6.188, 24.059], [10.456, 9.687, 24.067], [5.982, 7.943, 24.026], [0.669, 4.436, 25.832], [4.011, 4.367, 23.14], [3.941, 0.918, 23.072], [3.142, 5.611, 16.059], [6.183, 3.169, 19.661], [3.353, 0.866, 18.971], [9.345, 8.728, 15.636], [9.394, 7.941, 24.768], [1.212, 9.94, 21.235], [3.037, 4.443, 24.944], [7.242, 8.441, 19.072], [2.505, 2.641, 23.149], [2.445, 9.631, 23.067], [2.34, 6.295, 23.103], [0.332, 8.15, 21.704], [2.86, 9.395, 15.615], [4.968, 9.654, 22.438], [0.669, 0.941, 25.841], [8.841, 1.052, 21.023], [6.734, 4.897, 17.385], [4.899, 6.378, 16.304], [7.184, 2.279, 18.04], [1.708, 2.688, 24.992], [0.668, 7.935, 25.839], [7.35, 9.838, 21.338], [5.552, 8.688, 20.379], [9.749, 9.377, 12.888], [3.971, 1.061, 17.093], [0.312, 1.191, 21.658], [6.753, 8.84, 12.884], [6.826, 7.17, 21.4], [4.069, 8.772, 16.952], [1.323, 10.42, 16.415], [4.264, 0.03, 14.819], [10.135, 4.577, 15.026], [8.544, 5.893, 15.002], [6.333, 10.186, 16.643], [2.892, 0.921, 21.215], [7.192, 2.399, 21.239], [6.478, 4.953, 15.586], [4.157, 4.003, 15.349], [3.651, 4.853, 12.621], [9.43, 2.201, 19.539], [1.956, 0.27, 11.809], [4.861, 6.131, 22.766], [0.108, 9.327, 17.627], [8.095, 1.602, 16.466], [1.734, 6.388, 20.184], [8.631, 8.01, 20.679], [3.153, 4.376, 21.227], [0.017, 4.465, 18.866], [1.633, 9.148, 13.9], [3.029, 3.201, 13.625], [6.088, 1.928, 15.547], [9.852, 7.622, 18.695], [2.696, 7.264, 14.921], [8.427, 7.947, 14.133], [1.57, 3.204, 12.076], [0.345, 0.386, 13.277], [0.448, 5.572, 16.461], [1.533, 2.368, 19.143]]}, "structure_after_r2SCAN": {"cell_angstrom": [10.5, 10.5, 31.0], "elements": "O O Si O Si Si Si O O O O Si O O O O O O O Si O Si O Si O Si Si O O Si O Si O O O O O Si O O Si O Si Si O O Si O O O O Si Si O O O Si O Si O O O O O O O O Si O Si Si O O O O O Hf O O Hf Hf Hf O O Hf O O O O O Hf O O Hf Hf Hf Hf O O O O O Hf O Hf O O O Hf O O O O O O O Hf Hf Hf Hf Hf O Hf Hf O O O O O O Hf O O Hf O O O Hf O O Hf O O O O O O O O U O O O O U O O O O O U U O U O O O U O O O U O U O O", "tags": "10101110010010010110101010010010010000111011101000000100111001110110001011212111111121122221121212111121122121122222111111212111111121111221111111111111111111111111111111111111", "positions_angstrom": [[3.537, 1.244, 9.97], [4.858, 1.587, 7.627], [5.125, 7.052, 9.494], [4.294, 5.002, 6.706], [-0.226, 2.984, 18.427], [3.437, 0.566, 11.446], [1.506, 7.321, 13.685], [9.667, 4.363, 6.11], [8.791, 8.791, 8.253], [6.205, 5.144, 13.945], [9.619, 6.216, 7.773], [8.195, 3.984, 6.731], [4.399, 6.347, 10.738], [8.882, 0.385, 5.159], [7.023, 5.058, 6.375], [10.328, 3.507, 9.981], [2.601, 3.229, 5.894], [7.034, 0.08, 11.138], [7.852, 2.544, 10.573], [2.325, 1.642, 5.995], [10.477, 5.342, 11.772], [7.65, 1.052, 6.005], [4.526, 9.872, 11.583], [9.894, 7.629, 8.51], [1.216, 7.975, 17.153], [5.708, 5.776, 6.962], [1.197, 8.036, 6.234], [8.415, 6.828, 12.372], [0.794, 8.129, 7.831], [0.125, 5.529, 6.68], [6.018, 8.236, 10.204], [8.999, 10.402, 8.259], [2.305, 1.253, 7.598], [1.412, 10.084, 19.121], [0.942, 1.291, 5.252], [7.701, 0.554, 7.557], [5.988, 5.991, 8.55], [3.509, 1.893, 8.505], [9.385, 1.228, 12.145], [8.75, 0.806, 14.868], [3.105, 5.801, 11.477], [0.524, 9.231, 5.381], [6.065, 9.303, 11.487], [4.855, 0.57, 15.875], [2.102, 5.084, 10.418], [8.339, 3.732, 8.328], [0.857, 4.219, 11.006], [3.242, 3.494, 8.514], [4.696, 9.592, 7.071], [5.389, 7.23, 6.301], [7.774, 2.646, 5.952], [4.857, 0.524, 6.37], [4.173, 8.086, 6.978], [8.278, 5.166, 10.439], [3.883, 7.493, 8.472], [3.593, 0.827, 5.386], [8.697, 3.721, 9.861], [7.928, 3.422, 15.508], [9.273, 6.215, 11.148], [1.544, 5.079, 7.34], [6.196, 0.616, 5.471], [1.391, 1.561, 14.157], [3.951, 1.78, 12.495], [9.874, 7.321, 10.114], [0.556, 6.672, 5.613], [9.224, 0.433, 9.743], [9.669, 3.545, 13.61], [10.387, 0.167, 5.739], [2.803, 8.039, 6.118], [2.924, 4.26, 7.109], [8.312, 1.035, 10.936], [10.269, 0.291, 7.349], [4.61, 2.728, 22.453], [8.06, 1.077, 22.887], [5.649, 4.538, 23.874], [6.746, 7.612, 15.526], [1.374, 6.284, 24.851], [3.485, 7.894, 20.964], [0.058, 6.726, 14.014], [0.338, 6.185, 21.743], [0.611, 6.211, 18.337], [5.655, 8.134, 17.211], [5.246, 4.943, 20.152], [8.097, 8.13, 22.897], [9.06, 1.036, 24.628], [1.749, 4.418, 14.462], [2.666, 5.592, 18.079], [5.648, 1.038, 23.881], [7.846, 2.786, 24.975], [2.704, 8.036, 24.812], [6.537, 6.29, 23.256], [10.016, 2.731, 16.84], [9.408, 9.932, 20.132], [1.375, 9.782, 24.854], [3.66, 8.001, 23.022], [6.538, 2.787, 23.256], [1.383, 2.923, 21.096], [7.844, 6.28, 24.971], [8.993, 6.289, 20.776], [2.272, 6.916, 12.317], [4.808, 7.339, 18.917], [8.939, 0.071, 17.632], [9.061, 4.536, 24.616], [4.517, 10.262, 19.256], [3.589, 6.051, 19.91], [2.7, 1.034, 24.802], [10.123, 2.778, 23.912], [4.271, 2.559, 19.085], [6.538, 9.788, 23.259], [7.928, 4.615, 22.947], [0.104, 4.238, 21.689], [7.843, 9.782, 24.981], [10.122, 6.284, 23.915], [10.122, 9.782, 23.924], [5.647, 8.038, 23.882], [0.335, 4.531, 25.688], [3.686, 4.446, 23.005], [3.618, 1.017, 22.942], [2.964, 5.509, 16.082], [5.975, 3.354, 19.395], [3.09, 1.005, 18.836], [9.207, 8.668, 15.584], [9.06, 8.036, 24.624], [0.907, 10.032, 21.09], [2.702, 4.538, 24.8], [6.964, 8.533, 18.94], [2.179, 2.713, 23.012], [2.117, 9.747, 22.918], [2.022, 6.383, 22.968], [0.014, 8.24, 21.585], [2.635, 9.311, 15.602], [4.648, 9.752, 22.3], [0.334, 1.036, 25.698], [8.5, 1.156, 20.862], [6.434, 4.513, 17.57], [4.792, 6.252, 16.363], [6.968, 1.976, 17.912], [1.373, 2.783, 24.849], [0.333, 8.03, 25.696], [7.008, 9.946, 21.188], [5.228, 8.827, 20.292], [9.628, 9.289, 12.877], [3.548, 0.851, 16.849], [-0.006, 1.266, 21.527], [6.667, 8.708, 12.883], [6.526, 7.274, 21.256], [3.835, 8.636, 16.902], [0.951, 10.357, 16.148], [4.062, -0.185, 14.66], [9.992, 4.438, 15.11], [8.488, 5.844, 15.352], [6.05, 10.13, 16.536], [2.612, 1.04, 21.027], [6.905, 2.512, 21.039], [6.291, 4.817, 15.697], [4.032, 3.959, 15.358], [3.66, 4.687, 12.541], [9.176, 2.276, 19.375], [1.909, 0.201, 11.843], [4.521, 6.223, 22.582], [-0.119, 9.34, 17.529], [7.769, 1.432, 16.315], [1.44, 6.458, 20.108], [8.332, 8.096, 20.55], [2.808, 4.41, 21.111], [-0.346, 4.574, 18.723], [1.507, 8.968, 13.831], [2.929, 3.1, 13.585], [5.741, 1.854, 15.427], [9.634, 7.656, 18.58], [2.585, 7.134, 14.926], [8.238, 7.773, 14.16], [1.543, 3.154, 12.02], [0.248, 0.219, 13.31], [0.662, 5.402, 16.416], [1.268, 2.508, 19.013]]}, "run_times": ["melt and quench of 2 cells with the learned potential PET-MAD, 64 runs (176 atoms): 2,322 to 5,152 s each on 4 vCPUs (AMD EPYC, Intel Xeon).", "r²SCAN relaxation, 127 runs (176 atoms): 468 to 9,899 s each on 16 vCPUs (AMD EPYC, Intel Xeon).", "HSE06 single point, 4 runs (176 atoms): 691 to 1,403 s each on 16 vCPUs (AMD EPYC, Intel Xeon)."]}